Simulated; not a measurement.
{"series": "HCl* → Cl* + H* on CoSi₂(111)", "what_changes": "the layer that covers the face", "about": "These values are gathered from the members' own records, and the series may have further members that aren't given here. A pair of members is compared in the methods that have both. The methods disagree on it if two put it in opposite orders, each by more than any stated margin, and it's otherwise too close to tell if one is within that margin. Signs are counted likewise. A percentage is null where the mean size is within the margin. Agreement between methods doesn't show that they're right.", "quantities": [{"quantity": "the top above the free molecule, in eV", "methods_and_checks": ["Plane-wave PAW DFT. rev-vdW-DF2 made the structures and vibrations, from starts that learned potentials proposed, and r²SCAN+rVV10, optB88-vdW and RPBE are single points on those structures. optB88-vdW is close kin to rev-vdW-DF2, so their agreement shows little. RPBE has no dispersion, so it binds large fragments too weakly, to the slab and to each other. A star marks what is adsorbed. Energies are electronic, with no zero-point energy unless they say so. PET-MAD ran with D3 dispersion. A covered cell keeps its whole layer, and no barrier to getting through that is counted. Against 15 barriers of small molecules on Ru, Rh, Ir and NiAl, derived from measurements (three are those of functionals that match molecular beams, one of them RPBE), the mean absolute error was 0.41 eV (46% of the mean size) in rev-vdW-DF2, 0.50 (55%) in r²SCAN+rVV10, 0.35 (39%) in optB88-vdW and 0.16 (18%) in RPBE. On average rev-vdW-DF2 put the 7 from the gas 0.56 eV (77%) too low, the 5 splittings on the surface 0.29 eV (31%) too low and the 3 recombinations 0.28 eV (22%) too high. In rev-vdW-DF2, 29 differences between them of over 0.2 eV (0.87 on average) were 58% off, and 86% had the right sign. So rev-vdW-DF2 missed our pass mark (0.2 eV and 25%, with differences under 50% off and 85% right in sign). RPBE met it. Trends between faces are barely tested. No measured case had a halogen, a precursor or a large ligand, or was on Mo or a silicide. That check is of clean faces. Among spectators only two values were checked, water's binding among O on Ru and CO's barrier to burning among O on Rh (with 0.44 of a layer, against the measured 0.5), and the mean absolute error was 0.18 eV (20% of the mean size) in rev-vdW-DF2, 0.33 (37%) in r²SCAN+rVV10, 0.18 (21%) in optB88-vdW and 0.27 (30%) in RPBE. These are too few for a pass."], "members": [{"member": "none", "rev-vdW-DF2": 0.0, "r²SCAN+rVV10": 0.0, "optB88-vdW": 0.02, "RPBE": 0.37}, {"member": "N*, 6 in the cell, or 5.4 a nm²", "note": "Its own record lists doubts.", "rev-vdW-DF2": -0.05, "r²SCAN+rVV10": -0.06, "optB88-vdW": -0.03, "RPBE": 0.35}, {"member": "SiCl*, 6 in the cell, or 5.4 a nm²", "rev-vdW-DF2": -0.05, "r²SCAN+rVV10": -0.05, "optB88-vdW": -0.05, "RPBE": 0.48}, {"member": "Cl*, 9 in the cell, or 8.1 a nm²", "note": "Its own record lists doubts.", "rev-vdW-DF2": 1.63, "r²SCAN+rVV10": 1.67, "optB88-vdW": 1.7, "RPBE": 2.61}, {"member": "Cl*, 11 in the cell, or 9.9 a nm²", "note": "Its own record lists doubts. ", "r²SCAN+rVV10": 0.92, "optB88-vdW": 0.89, "RPBE": 1.72}, {"member": "O*, 12 in the cell, or 10.8 a nm²", "note": "On the lowest proposed path DFT couldn't converge this step's saddle, so the barrier is only an estimate, which may be too high or too low. Its own record lists doubts. ", "rev-vdW-DF2": -0.28, "r²SCAN+rVV10": -0.25, "optB88-vdW": -0.32, "RPBE": 0.23}, {"member": "Si*, 18 in the cell, or 16.1 a nm²", "rev-vdW-DF2": 0.06, "r²SCAN+rVV10": 0.04, "optB88-vdW": 0.05, "RPBE": 0.45}]}]}